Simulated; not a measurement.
{"formula": "NaLi3(NH2)4", "space_group": "I-4", "property": "electronic permittivity and Born charges", "method": {"name": "HSE06 perturbation theory, with the ions held, on the structure from r²SCAN", "program": "dft", "known_error": "In our tests of HSE06 on 19 crystals without moments, the electronic permittivity was typically 2% from the measured one, and at worst 35% too low, but no tested crystal was molecular or hydrogen-bonded."}, "notes": ["The indices and the reflectance, at normal incidence, hold well below the gap and above the vibrations, and the polarisability is by Clausius and Mossotti's relation. A single permittivity is a mean over directions, and the single index and the reflectance follow from the mean electronic permittivity. The principal indices are listed lowest first, and the birefringence is their spread.", "Tensors have x along a and y in the plane of a and b, and a Born tensor is that of the atom at its site's listed position, with a row for each direction of the field. An element's sites are numbered in the structure's order.", "The structure's stability wasn't tested in HSE06.", "The remaining notes are on the crystal's structure and ground state.", "The gap in r²SCAN is typically 20 to 30% too narrow, by our tests."], "caution": "Some of these results are doubtful; see the notes after them.", "values": {"electronic_permittivity": 2.4, "refractive_index": 1.55, "principal_refractive_indices": [1.546, 1.546, 1.553], "birefringence": 0.008, "reflectance_below_the_gap": 0.046, "electronic_polarisability_Å3_per_formula_unit": 10.8, "electronic_permittivity_tensor": [[2.39, 0, 0], [0, 2.39, 0], [0, 0, 2.41]], "born_charges_e": [{"site": "Na", "mean": 0.97, "tensor": [[0.93, -0.02, 0], [0.02, 0.93, 0], [0, 0, 1.04]]}, {"site": "Li1", "mean": 0.92, "tensor": [[0.95, 0, 0], [0, 0.95, 0], [0, 0, 0.85]]}, {"site": "Li2", "mean": 0.9, "tensor": [[0.9, -0.04, 0], [-0.04, 0.95, 0], [0, 0, 0.84]]}, {"site": "N", "mean": -1.17, "tensor": [[-1.28, -0.17, -0.27], [-0.13, -1.08, -0.07], [-0.24, -0.07, -1.14]]}, {"site": "H1", "mean": 0.13, "tensor": [[-0.08, -0.07, -0.09], [-0.13, 0.27, 0.02], [-0.11, 0.02, 0.21]]}, {"site": "H2", "mean": 0.11, "tensor": [[0.09, 0, 0.21], [0.01, 0.21, 0.07], [0.22, 0.07, 0.04]]}]}, "structure": {"cell": {"a": 4.993, "c": 11.474}, "sites": [["Na", "2a", 0, 0, 0], ["Li", "2c", 0, 0.5, 0.25], ["Li", "4e", 0, 0, 0.2386], ["N", "8g", 0.2322, 0.2584, 0.3519], ["H", "8g", 0.0771, 0.6767, 0.6383], ["H", "8g", 0.0958, 0.2566, 0.4184]], "relaxed_in": "r²SCAN", "starting_structure": "a calculated one from the Materials Project"}, "ground_state": {"method": "r²SCAN", "program": "dft", "energy_above_hull_meV_per_atom": 0, "magnetic_order": "none"}, "notes_on_the_results": {"notes": ["Those differ slightly, which adds to the error of any difference between the runs, and can by itself fail a check.", "The field's first k-mesh was too coarse, so HSE06's response is from a finer one."]}, "run_times": {"this_property": ["HSE06 single point (16 atoms, 16 k-points): 5 s on 16 vCPUs (AMD EPYC).", "HSE06 DFPT permittivity and Born charges with their ground state (16 atoms, 16 k-points): 2.1 min on 16 vCPUs (AMD EPYC).", "HSE06 DFPT permittivity and Born charges with their ground state (16 atoms, 75 k-points, further k-points of its own for the field's response): 37 s on 16 vCPUs (AMD EPYC).", "Together these used 44 vCPU-minutes."]}}